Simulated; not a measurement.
{"formula": "In7Ga4", "space_group": "P-6m2", "property": "orbital make-up of the electronic states", "method": {"name": "r²SCAN, with Löwdin's projections of the states", "program": "our DFT code", "known_error": "In our tests on 61 crystals, our DFT code and VASP agreed within 0.05 eV on a centre and 1 point on a share nine times in ten, but another choice of orbitals often changes a share by 10 to 60% of itself, and typically moves a centre by 0.1 eV, or by 0.3 for an early metal's d and 0.7 for a metal's p."}, "notes": ["Our DFT code projects the states on free atoms' orbitals, made orthogonal by Löwdin's method, and our own script averages over energy, so counts and shares are approximate.", "A shell's centre is the mean energy of the middle 80% of its filled states, over all its element's atoms, and its marks are the means around their 10% and 90% points. Its count includes its share of the bonds, so a formally empty shell has one too.", "Energies are from the Fermi level, and states are counted down to −17 eV. A shell may have gaps between its marks, so its centre is a mean and needn't be a level. Weight in a distant band can pull a mark far out, and the centre too.", "Densities of states are of both spins, and are converged to about 5%, except beside narrow peaks and in dips. Those at the Fermi level are averaged over about 0.1 eV, so beside a steep edge they take in its tail.", "The rest of the states lies in shells that aren't named, such as most elements' outer s, or in no orbital, as between the atoms.", "These states are calculated without spin–orbit coupling, which would split In 5p."], "values": {"filled_shells": {"In 5s": {"electrons_per_atom": 1.2, "centre_eV": -4.71, "lower_mark_eV": -8.7, "upper_mark_eV": -1.2}, "In 5p": {"electrons_per_atom": 1.6, "centre_eV": -3.74, "lower_mark_eV": -8.4, "upper_mark_eV": -0.5}, "Ga 4s": {"electrons_per_atom": 1.2, "centre_eV": -5.77, "lower_mark_eV": -9.5, "upper_mark_eV": -1.4}, "Ga 4p": {"electrons_per_atom": 2.0, "centre_eV": -3.55, "lower_mark_eV": -8.0, "upper_mark_eV": -0.7}}, "states_at_the_fermi_level_per_eV_per_atom": 0.4, "mean_states_per_eV_per_atom_in_ranges_from_the_fermi_level": {"−1.5 to 0 eV": 0.41, "−0.3 to 0 eV": 0.45, "0 to 0.3 eV": null, "0 to 1.5 eV": 0.44}, "shares_at_the_fermi_level_percent": {"In 5p": 47, "Ga 4p": 25, "In 5s": 17, "Ga 4s": 9, "the rest": 2}, "states_at_the_fermi_level_per_eV_per_atom_of_its_element": {"In 5s": 0.11, "In 5p": 0.3, "Ga 4s": 0.095, "Ga 4p": 0.27}}, "structure": {"cell": {"a": 8.427, "c": 4.309}, "sites": [["In", "1a", 0, 0, 0], ["In", "3j", 0.5253, 0.4747, 0], ["In", "3k", 0.1775, 0.8225, 0.5], ["Ga", "1c", "1/3", "2/3", 0], ["Ga", "3k", 0.7873, 0.2127, 0.5]], "relaxed_in": "r²SCAN", "starting_structure": "a calculated one from the Alexandria database"}, "ground_state": {"method": "r²SCAN", "program": "our DFT code", "energy_above_hull_meV_per_atom": 76, "magnetic_order": "none"}, "notes_on_the_results": {"notes": ["No value is given for the mean density of states from 0 to 0.3 eV, since the k-mesh may be too coarse for it.", "Within 1.5 eV of the Fermi level the density of states, per eV and atom and averaged over about 0.1 eV, is highest (0.48) at +1.20 eV. Within 1.5 eV of the Fermi level it is lowest (0.37) at −0.65 eV."]}, "run_times": {"this_property": ["Our DFT code, r²SCAN single point with density of states (11 atoms, 200 k-points, 1,215-point k-mesh for the density of states): 28 s on 16 vCPUs (AMD EPYC)."]}}